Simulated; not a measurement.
{"formula": "PuIn", "space_group": "P4/mmm", "property": "plasma frequency and Fermi velocity", "method": {"name": "r²SCAN", "program": "The DFT code and BoltzTraP2 26.3.1", "known_error": "In our tests on 28 metals, its plasma frequencies missed the measured ones by 13% in the median and were mostly too high, most of all in the magnets Fe and FeSn, at 1.7 and 2.6 times the measured."}, "notes": ["BoltzTraP2 interpolated the bands from 1200 irreducible k-points. The sums over the Fermi surface are at 300 K, without spin–orbit coupling. The plasma frequency is Drude's, unscreened. All electrons are taken to have one mean free path λ, which isn't calculated. Correlations that make electrons heavier are left out.", "In reality an actinide's 5f bands are much changed by spin–orbit coupling and by correlation, which are left out, so these figures are only a rough guide wherever those bands reach the Fermi level.", "These are the figures of the magnetic order that is given, and can change much with that order.", "The remaining notes are on the crystal's structure and ground state.", "A partly filled 5f shell has several states in r²SCAN, and a calculation can end in one that is up to 0.1 eV per atom above the lowest, with another gap and another ranking of the magnetic orders. In our tests, r²SCAN's volumes for metals with moments on plutonium ran from 6% too small to 10% too large.", "The ground state's moments on plutonium are the spins alone, without the orbital moments that spin–orbit coupling brings. The real moments on plutonium, and their order, may be quite different, and in many such metals they vanish.", "DFT can miss strong correlation in the 5f bands of plutonium, so the real states at the Fermi level may be quite different.", "r²SCAN can give a metal moments that are too large, or that the real one lacks, and can choose the wrong order."], "structure": {"cell": {"a": 3.256, "c": 4.898}, "sites": [["Pu", "1a", 0, 0, 0], ["In", "1d", 0.5, 0.5, 0.5]], "relaxed_in": "r²SCAN", "starting_structure": "a calculated one from the Materials Project"}, "values": {"plasma_frequency_eV": 2.25, "rms_fermi_velocity_1e5_m_per_s": 2.01, "resistivity_times_mean_free_path_1e-16_ohm_m2": 23.9, "lowest_plasma_frequency_eV": 1.63, "highest_plasma_frequency_eV": 2.51, "resistivity_times_mean_free_path_along_best_axis_1e-16_ohm_m2": 19.4, "resistivity_times_mean_free_path_along_worst_axis_1e-16_ohm_m2": 44.5}, "ground_state": {"method": "r²SCAN", "program": "dft", "energy_above_hull_meV_per_atom": 5, "magnetic_order": "antiferromagnetic"}, "notes_on_the_results": {"notes": ["The plasma frequency is 2.51 eV in the ab plane and 1.63 along c, with a root mean square of 2.25.", "The resistivity times λ is 19.4 × 10⁻¹⁶ Ω m² in the ab plane and 44.5 along c, with a harmonic mean of 23.9."]}, "run_times": {"this_property": ["r²SCAN single point with band energies, 7 runs (4 atoms, 2,000 k-points, spin-polarised): from 18 s (bands at 192 k-points) to 42 s (bands at 1,200 k-points) on 16 vCPUs (AMD EPYC), summing to 2.9 min.", "BoltzTraP2, band interpolation and Boltzmann transport, 4 runs (4 atoms): from 6 s (12 bands, 84 irreducible k-points) to 17 s (14 bands, 1,200 irreducible k-points) on 4 vCPUs (AMD EPYC), summing to 36 s.", "Together these used 49 vCPU-minutes."]}}